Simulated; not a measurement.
{"formula": "LaGaSe2", "space_group": "Cm", "property": "effective masses", "method": {"name": "r²SCAN+rVV10 without spin–orbit coupling or phonons, as the bare bands' conductivity masses, averaged over each edge's carriers at 300 K", "program": "The DFT code and BoltzTraP2 26.3.1", "known_error": "In our tests against HSE06 with spin–orbit coupling, r²SCAN's mean masses were 8% off for the electrons of 12 semiconductors and 13% off for the holes of nine, which were mostly too light."}, "notes": ["A carrier's mass is the harmonic mean over directions.", "The distance to the next band is the least at one k-point, among the states within 0.1 eV of the edge.", "Coordinates of k are in the reciprocal axes of the conventional cell."], "caution": "The crystal's structure or ground state is in some doubt; see the notes after the results.", "structure": {"cell": {"a": 8.378, "b": 8.583, "c": 5.889, "beta": 110.98}, "sites": [["La", "4b", 0, 0.2485, 0], ["Ga", "2a", 0.0628, 0, 0.4199], ["Ga", "2a", 0.6527, 0, 0.413], ["Se", "2a", 0.2163, 0, 0.8639], ["Se", "2a", 0.7129, 0, 0.8549], ["Se", "4b", 0.3564, 0.2606, 0.4234]], "relaxed_in": "r²SCAN+rVV10", "starting_structure": "a calculated one from the Alexandria database"}, "values": {"electron_mass_mₑ": 0.59, "electron_masses_by_direction_mₑ": {"along a": 0.36, "along b": 0.54, "normal to the ab plane": 2.4}, "electron_density_of_states_mass_mₑ": 1.0, "effective_density_of_conduction_states_at_300_K_per_cm3": 2.7e+19, "conduction_bottom_at": "near k = (0.01, 0, −0.39)", "distance_to_the_next_conduction_band_eV": 0.86, "hole_mass_mₑ": 0.4, "hole_masses_by_direction_mₑ": {"along b": 0.34, "at 5° from c": 0.39, "at 5° from the normal to the bc plane": 0.53}, "hole_density_of_states_mass_mₑ": 0.39, "effective_density_of_valence_states_at_300_K_per_cm3": 6.1e+18, "valence_top_at": "zone-boundary point k = (1, 0, −0.5)", "distance_to_the_next_valence_band_eV": 0.38}, "ground_state": {"method": "r²SCAN+rVV10", "program": "dft", "energy_above_hull_meV_per_atom": 31, "magnetic_order": "none"}, "notes_on_the_results": {"notes": ["The remaining notes are on the crystal's structure and ground state.", "At its size, the gap in r²SCAN+rVV10 is typically 20 to 40% too narrow, by our tests, and can be under half the real one."]}, "run_times": {"this_property": ["r²SCAN+rVV10 single point with band energies, 5 runs (8 atoms, 120 k-points): from 14 s (bands at 84 k-points) to 26 s (bands at 283 k-points) on 16 vCPUs (AMD EPYC), summing to 96 s.", "r²SCAN+rVV10 single point with band energies (8 atoms, 120 k-points, bands at 1 k-point): 21 s on 4 vCPUs (AMD EPYC).", "BoltzTraP2, band interpolation and Boltzmann transport (8 atoms, 3 bands, 586 irreducible k-points): 5 s on 4 vCPUs (AMD EPYC).", "Together these used 27 vCPU-minutes."]}}